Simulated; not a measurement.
{"formula": "Y2ZrAlN", "space_group": "P4/mmm", "property": "Bader charges", "method": {"name": "r²SCAN, with Bader's analysis of the density", "program": "our DFT code", "known_error": "In our tests on over 100 crystals, our DFT code's and VASP's mean charges of an element differed by 0.01 e in the median, and by about 0.3 e at most, in perchlorates, where our DFT code's match a calculation with all the electrons."}, "notes": ["A Bader charge is not an oxidation state: in a salt it's usually smaller, and in an alloy it also counts how the atoms share the space.", "Our own script averages the atoms' charges, and gives any maximum of the density on a bond between two like atoms of a non-metal or metalloid to those atoms.", "Electrons between the atoms, as in an electride, count as an atom's unless the density has a maximum there."], "values": {"mean_charges_e": {"Y": 1.47, "Zr": 1.02, "Al": -1.9, "N": -2.06}, "mean_basin_volumes_Å3": {"Y": 16.4, "Zr": 19.7, "Al": 34.5, "N": 14.1}}, "structure": {"cell": {"a": 4.756, "c": 4.471}, "sites": [["Y", "2e", 0, 0.5, 0.5], ["Zr", "1a", 0, 0, 0], ["Al", "1c", 0.5, 0.5, 0], ["N", "1b", 0, 0, 0.5]], "relaxed_in": "r²SCAN", "starting_structure": "a calculated one from the Alexandria database"}, "ground_state": {"method": "r²SCAN", "program": "our DFT code", "energy_above_hull_meV_per_atom": 88, "magnetic_order": "none"}, "run_times": {"this_property": ["Our DFT code, r²SCAN single point with Bader charges (5 atoms, 864 k-points): 13 s on 4 vCPUs (AMD EPYC)."]}}